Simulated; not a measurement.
{"formula": "K2BiAuCl6", "space_group": "P1", "property": "band gap", "method": {"name": "HSE06, without phonons or spin–orbit coupling, but for the values that name the coupling", "program": "dft", "known_error": "In our tests on 56 compounds of Tl, Pb or Bi, HSE06 without spin–orbit coupling missed the measured gap by 0.5 eV on average, and was usually too wide."}, "notes": ["HSE06's band edges were sought on its k-mesh, at points where the ground state's bands lie at or near their edges, and where its own levels pointed to a narrower gap. So a place that symmetry doesn't fix is usually taken from those bands, and is only rough.", "The change that spin–orbit coupling makes to the gap is from HSE06 made self-consistent with it.", "In our tests on 16 gaps under 4 eV, HSE06 with the coupling was 0.2 eV narrower than measured on average, and it can be 1 eV narrower in an ionic crystal.", "Coordinates of k are in the reciprocal axes of the conventional cell."], "caution": "The crystal's structure or ground state is in some doubt; see the notes after the results.", "structure": {"cell": {"a": 7.595, "b": 7.637, "c": 7.354, "alpha": 118.05, "beta": 90.86, "gamma": 121.61}, "sites": [["K", "1a", 0, 0, 0], ["K", "1a", 0.4996, 0.9452, 0.427], ["Bi", "1a", 0.7222, 0.4005, 0.1306], ["Au", "1a", 0.1686, 0.3941, 0.8195], ["Cl", "1a", 0.0575, 0.4912, 0.3591], ["Cl", "1a", 0.3549, 0.2324, 0.7996], ["Cl", "1a", 0.4737, 0.3094, 0.3589], ["Cl", "1a", 0.5666, 0.9239, 0.8578], ["Cl", "1a", 0.8551, 0.8727, 0.3387], ["Cl", "1a", 0.9437, 0.5099, 0.8321]], "relaxed_in": "r²SCAN+rVV10", "starting_structure": "a calculated one from the Alexandria database"}, "values": {"band_gap_eV": 4.25, "gap_type": "indirect", "valence_top_at": "near k = (0.15, −0.41, 0.69)", "conduction_bottom_at": "zone-boundary point k = (0, 0.5, −0.5)", "least_direct_gap_eV": 4.37, "least_direct_gap_at": "zone-boundary point k = (0, 0, 0.5)", "band_gap_with_spin_orbit_eV": 3.4, "least_direct_gap_with_spin_orbit_eV": 3.54}, "ground_state": {"method": "r²SCAN+rVV10", "program": "dft", "energy_above_hull_meV_per_atom": 86, "band_gap_eV": 3.59, "band_gap_with_spin_orbit_eV": 2.78, "magnetic_order": "none"}, "notes_on_the_results": {"notes": ["The remaining notes are on the crystal's structure and ground state.", "The crystal's relaxation moved far from the starting structure."]}, "run_times": {"this_property": ["HSE06 single point with band energies, 2 runs (10 atoms, 3×3×3 k-mesh): 31 s (bands at 5 k-points) and 35 s (bands at 10 k-points) on 16 vCPUs (Intel Xeon).", "HSE06+SOC single point with band energies (10 atoms, 3×3×3 k-mesh, bands at 5 k-points): 4.5 min on 16 vCPUs (Intel Xeon).", "Together these used 90 vCPU-minutes."]}}